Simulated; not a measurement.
{"material": "amorphous Si₄₃N₂₉H₂₈ at 2.331 g/cm³", "nominal_atomic_percent": {"H": 28.0, "N": 29.0, "Si": 43.0}, "how_its_cells_were_made": "Learned potentials (NEPs) cooled 6 melts of about 124 atoms (starting temperature 3400 to 4000 K) at 7.5 to 30 K/ps, at the stated density. Of several coolings of each, the amorphous one of lowest energy was annealed by the learned potential PET-MAD. The amorphous ones were 6 from NEP89. VASP, in r²SCAN+rVV10 without spin, then relaxed each glass's atoms at 0 K. Springs hindered gas molecules from forming while it was hot. The density is an input. So fast a quench leaves far more dangling bonds than a real film has, and the composition may really crystallise or unmix.", "cell": "Number 1 of 6. One cell's values scatter about the glass's.", "atoms_in_the_cell": {"H": 34, "N": 36, "Si": 53}, "structure": {"method": "A learned potential's quench, last relaxed in r²SCAN+rVV10 by our DFT code.", "cubic_cell_side_angstrom": 11.303, "positions_angstrom": {"H": [[3.84, 0.03, 4.71], [1.53, 0.81, 5.7], [4.57, 7.44, 9.0], [9.79, 1.05, 1.31], [6.08, 7.67, 3.54], [7.7, 5.69, 7.4], [7.91, 7.51, 8.73], [5.98, 3.91, 7.21], [4.43, 9.85, 3.3], [5.3, 8.85, 10.26], [0.88, 10.4, 8.4], [9.95, 5.42, 8.17], [4.2, 10.03, 10.44], [0.42, 10.8, 2.64], [7.57, 5.72, 10.57], [4.76, 5.76, 2.18], [3.67, 6.68, 4.76], [11.13, 7.56, 1.48], [5.66, 5.3, 8.84], [11.21, 9.86, 0.49], [6.34, 2.86, 3.58], [4.09, 7.33, 2.16], [5.62, 7.09, 0.37], [3.04, 0.06, 8.97], [5.07, 9.37, 5.36], [2.31, 0.93, 2.62], [1.42, 7.51, 5.45], [5.02, 9.03, 1.15], [2.6, 9.57, 5.21], [10.51, 9.39, 2.43], [11.15, 8.85, 4.18], [7.43, 2.99, 4.95], [5.74, 1.64, 6.89], [3.0, 8.23, 10.28]], "N": [[0.83, 0.7, 0.38], [5.91, 4.28, 6.27], [3.26, 3.79, 5.33], [3.56, 5.86, 7.26], [8.61, 8.26, 3.72], [5.36, 3.14, 3.68], [2.6, 10.06, 1.32], [5.72, 0.49, 9.05], [4.77, 3.01, 10.1], [0.55, 6.19, 9.78], [9.61, 4.03, 5.77], [4.59, 9.38, 9.76], [2.62, 3.33, 8.1], [0.72, 1.24, 8.96], [0.08, 2.56, 7.09], [0.76, 7.66, 1.87], [4.96, 1.76, 6.25], [5.81, 7.14, 6.2], [4.01, 10.46, 7.23], [9.53, 4.35, 3.05], [3.32, 5.32, 9.96], [2.11, 2.94, 10.88], [0.23, 2.99, 1.66], [2.23, 1.06, 6.39], [7.8, 5.92, 4.8], [3.13, 0.71, 9.75], [1.76, 5.28, 0.92], [2.16, 7.85, 10.76], [10.54, 6.38, 4.66], [7.27, 5.88, 2.14], [6.56, 9.45, 7.63], [1.75, 5.55, 3.72], [1.04, 5.04, 6.35], [0.63, 3.25, 4.38], [3.1, 7.48, 2.11], [2.87, 3.31, 2.48]], "Si": [[10.02, 8.91, 6.9], [7.36, 0.73, 0.84], [5.82, 5.82, 1.14], [7.84, 2.96, 0.27], [9.68, 1.13, 4.01], [5.07, 0.83, 1.16], [4.9, 3.24, 5.34], [2.1, 8.47, 1.17], [10.08, 8.02, 4.78], [8.11, 8.94, 8.36], [9.06, 9.34, 2.28], [7.38, 1.02, 9.32], [9.54, 10.87, 5.8], [1.58, 1.99, 7.65], [8.67, 2.54, 5.58], [4.54, 2.85, 2.18], [10.36, 9.29, 10.72], [4.36, 6.02, 8.77], [7.98, 0.01, 2.93], [7.84, 9.73, 4.65], [1.83, 6.35, 2.27], [9.32, 5.17, 4.56], [2.64, 4.51, 6.8], [7.35, 6.93, 3.49], [1.97, 6.01, 10.71], [8.56, 1.02, 7.31], [4.29, 10.12, 1.85], [6.83, 5.73, 6.21], [8.87, 6.24, 11.12], [10.73, 3.04, 3.16], [1.51, 0.01, 1.8], [0.95, 9.07, 7.73], [11.29, 3.73, 5.93], [8.57, 4.77, 1.65], [9.8, 3.09, 10.21], [3.02, 9.13, 6.58], [4.08, 7.06, 6.13], [1.66, 1.31, 10.36], [10.82, 1.83, 0.59], [4.7, 1.25, 10.21], [3.82, 0.5, 6.11], [1.76, 3.59, 1.14], [8.45, 10.39, 10.17], [10.47, 1.84, 8.37], [6.26, 8.81, 6.05], [3.2, 3.61, 9.72], [5.26, 10.27, 8.4], [10.34, 5.34, 9.6], [8.31, 8.46, 0.3], [5.64, 3.71, 0.19], [0.9, 6.19, 5.06], [2.2, 3.89, 3.97], [0.64, 7.93, 9.66]]}}, "density": {"method": "It's an input.", "g_per_cm3": 2.33}, "pressure": {"method": "The static pressure at that density, in r²SCAN+rVV10 by our DFT code.", "known_error": "It was within 1.5 GPa of VASP's in 19 films. It depends on the quench, and isn't a prediction of a deposited film's stress.", "gpa": 4.3}, "thermal_conductivity": {"method": "Calculated by the harmonic theory of Allen and Feldman, in r²SCAN+rVV10 without spin, by our plane-wave PAW DFT code. That relaxed the cell's atoms again at its volume, to 0.003 eV/Å, and found its force constants by perturbation theory, at 500 eV and the k-point (¼, ¼, ¼). They were interpolated to 4×4×4 wavevectors. The long-ranged forces of the Born charges are left out in this cell, and the levels there are smeared by 0.05 eV. A mode's diffusivity sums its couplings to the others by the heat flux, and we gave that sum's delta function a Gaussian's standard deviation of 1.5 meV, which is four spacings of the lower half of the modes. The modes have Bose–Einstein statistics, and the structure is frozen at every temperature. Anharmonicity, the long free paths of sound waves, any electrons' heat and a film's interfaces are left out.", "known_error": "It failed its check, and can read far too low. For 17 films of silicon nitride, silicon and carbon at room temperature, it gave a median 0.7 of the measured value, and 0.4 to 1.0 for eight in ten. It told them apart no better than one constant does. Hydrogenated silicon came out at a third of the measured value, and a bulk diamond-like carbon at under a tenth. Three carbon films read 0.8 to 1.5 at room temperature, and 0.4 to 0.9 at 100 K.", "at_300_k_w_per_m_k": 0.74, "along_x_y_and_z_at_300_k_w_per_m_k": [0.674, 0.808, 0.739], "by_temperature_w_per_m_k": {"100 K": 0.365, "150 K": 0.515, "200 K": 0.617, "250 K": 0.689, "300 K": 0.74, "400 K": 0.806, "500 K": 0.844, "600 K": 0.868}, "notes_on_the_results": {"cautions": ["Its response to a field was very uneven, or off by over 10% by the program's estimate, so it was run again without the field."]}}, "run_times": ["r²SCAN+rVV10 relaxation, perturbation theory with a field and Allen–Feldman sums in our DFT code (123 atoms): 890 s on 16 vCPUs (AMD EPYC).", "r²SCAN+rVV10 relaxation, perturbation theory and Allen–Feldman sums in our DFT code (123 atoms): 858 s on 16 vCPUs (AMD EPYC)."]}